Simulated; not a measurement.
{"material": "amorphous SiO₂/largely crystalline HfO₂ with an oxide layer of 75% Ba and 25% Ga", "family": "dipole layers between amorphous silica and largely crystalline hafnia", "design": {"dopant": "Ba", "codopant": "Ga", "share": 25}, "added_cations_1e14_per_cm2": {"Ba": 5.44, "Ga": 1.81}, "method": "Learned potentials made this structure. NEP89 quenched the two films, and PET-MAD relaxed them, and then, with every mass set to 25 u, melted the middle of the stack at 5000 K, held it at 3200 K for 4.5 ps, cooled it to 1400 K in 9 ps and then to 100 K, and relaxed it. r²SCAN at 500 eV (PAW, Γ point, dipole correction) then relaxed it for up to 12 steps, towards 0.12 eV/Å. Atoms tagged 0 stayed where the potentials put them, and those tagged 2 moved as one body. The undoped stacks' and crystalline oxides' values were calculated beforehand in the DFT code, with the same PAW files. A threshold shift is the vacuum step of a blank, which is the same stack with a layer of HfO₂, less this stack's.", "check_against_measurements": "This method missed its check: for six elements, differences between mean shifts were 0.32 V off, where 0.25 was allowed and predicting no change gives 0.44. That supports a large change's direction, and not its size. The other quantities are unchecked. No measured shift was compared for Ba. No measured shift was compared for Ga.", "limits": "There is no silicon channel, gate metal or fixed charge, and the layer was put at the interface by hand. The potentials have no explicit long-range electrostatics. PET-MAD's energies favour large dipoles more than r²SCAN's do, so it probably exaggerates differences between layers. The slab's free faces can set its gap. The melt's height is fixed by an assumed volume for each oxide, which the added thickness mostly repeats.", "note": "This is one small glass. Its step scatters from glass to glass by 0.6 to 1.2 V, depending on the layer, so only the mean of many is a prediction. A state's shares are as the DFT code divides it among the atoms, and another division would give other shares.", "zero_of_the_shifts": "The blank only adds HfO₂ to HfO₂, which should shift nothing, yet its vacuum step lies 0.26 ± 0.05 V from that of the stack with no layer, for an unknown cause. So the zero of these shifts is unsure by about that much, and those from the blank were mostly more negative than the measured ones.", "threshold_shift_of_all_cells_V": {"mean": -0.986, "standard_error": 0.088, "cells": 128, "mean_from_the_stack_with_no_layer": -0.721}, "r2SCAN": {"vacuum_step_hafnia_less_silica_eV": -0.09, "slab_gap_eV": 4.055, "highest_filled_state_shares": {"O": 0.95, "Si": 0.0, "Hf": 0.04, "Ga": 0.0, "Ba": 0.0}, "lowest_empty_state_shares": {"O": 0.66, "Si": 0.22, "Hf": 0.02, "Ga": 0.01, "Ba": 0.09}, "threshold_shift_V": -1.435, "largest_force_left_eV_per_angstrom": 0.103, "dopants": {"Ba": {"effective_coordination_number": 5.37, "oxygen_bond_angstrom": 2.69, "share_of_its_oxygens_on_Si": 0.38, "share_of_its_oxygens_on_Hf": 0.72}, "Ga": {"effective_coordination_number": 4.25, "oxygen_bond_angstrom": 1.856, "share_of_its_oxygens_on_Si": 0.11, "share_of_its_oxygens_on_Hf": 0.89}}, "Si_O_Si_bridges": 43, "oxygens_on_one_Si": 10, "O_O_bonds": 0}, "structure_from_the_learned_potentials": {"cell_angstrom": [10.5, 10.5, 29.0], "elements": "O Si Si O O O Si O O O O Si O Si Si O Si Si O O O Si Si O O O O O O O O O Si O O O Si Si O O O Si O O O O Si O Si O Si O O O O Si O O Si Si O O Si Si O O Si O Si O O O Hf O O Hf O O Hf O O O Hf Hf Hf O O Hf O O Hf O O Hf O O O Hf O O O O O O Hf Hf O O O O O O O O O O O Hf Hf O O O O O O Hf Hf O O Hf O O Hf Hf Hf O O O O Hf O Hf Hf Hf O O O Ga O Ba Ba Ba O Ba O O Ba O O Ba Ga", "tags": "11011110011110101111101110110111100101000000001100000110011111001001000012212211222112212211122211111112211121121222122111212212221122222111122111111111111111111", "positions_angstrom": [[1.434, 2.492, 9.44], [1.569, 7.908, 9.151], [0.545, 3.571, 8.617], [0.797, 2.892, 11.964], [0.058, 4.686, 9.713], [7.399, 2.916, 14.378], [6.929, 2.732, 12.884], [4.433, 6.752, 5.03], [5.133, 9.379, 5.526], [8.829, 9.45, 10.329], [4.831, 5.459, 9.29], [10.206, 5.945, 10.692], [7.192, 8.127, 11.862], [8.955, 9.348, 6.666], [4.691, 1.063, 11.765], [5.259, 4.156, 5.086], [0.978, 7.261, 13.215], [7.612, 8.296, 10.347], [1.387, 0.399, 11.41], [5.072, 0.814, 10.2], [8.828, 5.396, 11.421], [8.358, 6.497, 7.92], [2.38, 9.651, 11.532], [8.185, 2.774, 11.796], [6.122, 1.302, 12.597], [4.256, 7.725, 7.467], [8.284, 6.97, 9.535], [0.727, 6.168, 11.957], [6.817, 6.023, 7.844], [5.764, 9.405, 15.458], [10.101, 7.852, 13.73], [6.356, 4.195, 12.234], [6.064, 0.088, 9.161], [9.848, 2.943, 7.642], [9.446, 10.3, 7.88], [3.874, 10.11, 12.081], [4.066, 5.213, 5.464], [0.756, 1.81, 10.844], [5.896, 3.523, 7.496], [5.955, 1.586, 5.571], [10.474, 4.151, 5.353], [6.244, 3.152, 5.95], [1.408, 8.662, 7.703], [2.59, 8.597, 5.463], [10.284, 9.016, 5.741], [8.441, 7.936, 7.24], [7.7, 4.243, 11.22], [9.859, 1.287, 10.169], [6.064, 0.06, 6.184], [7.864, 3.404, 5.764], [1.165, 8.214, 6.17], [2.559, 4.74, 5.016], [1.379, 4.453, 7.519], [7.47, 0.905, 9.194], [3.755, 2.257, 12.143], [1.242, 4.994, 5.968], [0.971, 6.608, 5.999], [2.527, 6.575, 9.092], [6.336, 0.283, 16.102], [8.946, 0.267, 9.348], [6.411, 9.01, 9.458], [7.148, 4.197, 9.697], [9.262, 3.897, 6.428], [3.867, 6.323, 8.257], [2.396, 8.946, 10.075], [5.434, 0.229, 7.684], [4.122, 8.143, 5.869], [0.207, 7.284, 9.786], [6.134, 4.733, 8.557], [9.126, 5.378, 7.07], [7.634, 10.082, 6.027], [3.843, 5.244, 7.063], [6.589, 3.374, 16.205], [5.579, 7.7, 22.167], [5.578, 10.424, 21.974], [0.624, 4.016, 17.927], [9.079, 7.7, 22.166], [7.331, 5.214, 23.928], [1.499, 9.32, 16.842], [0.28, 0.026, 15.836], [9.081, 10.423, 21.974], [0.328, 2.773, 23.978], [9.079, 3.921, 23.555], [9.192, 5.868, 19.655], [8.817, 2.204, 19.207], [3.828, 5.214, 23.929], [9.077, 2.449, 22.166], [4.484, 8.932, 17.148], [3.828, 8.023, 23.981], [7.328, 2.772, 23.984], [9.151, 9.472, 19.872], [1.934, 2.58, 18.708], [6.042, 7.706, 17.636], [9.08, 9.17, 23.557], [0.329, 8.022, 23.98], [0.33, 10.465, 23.931], [8.939, 0.198, 18.36], [2.081, 7.343, 19.563], [0.392, 6.612, 20.393], [9.155, 7.82, 18.885], [7.389, 6.408, 20.377], [7.3, 1.375, 20.325], [1.097, 9.247, 19.205], [0.328, 5.215, 23.929], [2.08, 3.92, 23.555], [2.235, 6.26, 16.267], [7.126, 9.139, 20.057], [5.874, 0.071, 17.693], [7.329, 10.463, 23.931], [6.972, 5.352, 16.004], [5.466, 5.534, 18.723], [9.081, 5.174, 21.971], [3.929, 1.182, 20.292], [2.08, 10.423, 21.974], [5.58, 5.174, 21.972], [5.58, 2.449, 22.168], [7.387, 2.764, 17.908], [5.58, 3.921, 23.555], [7.328, 6.585, 22.455], [9.812, 3.846, 19.68], [2.822, 0.152, 17.785], [4.529, 9.035, 19.34], [2.08, 2.449, 22.166], [4.725, 3.991, 16.57], [3.829, 2.773, 23.981], [3.829, 1.334, 22.457], [5.745, 7.308, 19.619], [7.33, 8.022, 23.982], [2.078, 5.174, 21.972], [2.079, 9.17, 23.556], [0.095, 1.084, 20.262], [1.569, 4.358, 16.168], [0.328, 6.584, 22.454], [5.58, 9.171, 23.557], [0.328, 1.334, 22.456], [2.078, 7.701, 22.164], [3.829, 10.464, 23.932], [0.721, 7.525, 16.395], [3.82, 6.732, 20.367], [2.029, 0.732, 19.562], [9.947, 2.415, 17.359], [7.328, 1.335, 22.457], [3.828, 6.585, 22.454], [5.73, 0.094, 19.791], [4.215, 6.798, 15.925], [2.855, 7.815, 17.762], [1.912, 8.514, 12.58], [5.433, 5.818, 16.917], [3.046, 9.291, 15.623], [8.873, 9.926, 13.075], [2.987, 2.118, 15.844], [4.646, 8.004, 13.668], [2.052, 6.482, 14.156], [3.953, 3.975, 19.816], [5.532, 1.599, 15.669], [9.611, 5.416, 17.759], [2.772, 4.374, 11.673], [1.948, 5.603, 18.444], [7.92, 0.331, 15.71], [8.638, 7.286, 16.286], [9.406, 0.828, 16.652]]}, "structure_after_r2SCAN": {"cell_angstrom": [10.5, 10.5, 29.0], "elements": "O Si Si O O O Si O O O O Si O Si Si O Si Si O O O Si Si O O O O O O O O O Si O O O Si Si O O O Si O O O O Si O Si O Si O O O O Si O O Si Si O O Si Si O O Si O Si O O O Hf O O Hf O O Hf O O O Hf Hf Hf O O Hf O O Hf O O Hf O O O Hf O O O O O O Hf Hf O O O O O O O O O O O Hf Hf O O O O O O Hf Hf O O Hf O O Hf Hf Hf O O O O Hf O Hf Hf Hf O O O Ga O Ba Ba Ba O Ba O O Ba O O Ba Ga", "tags": "11011110011110101111101110110111100101000000001100000110011111001001000012212211222112212211122211111112211121121222122111212212221122222111122111111111111111111", "positions_angstrom": [[1.434, 2.475, 9.409], [1.595, 7.883, 9.134], [0.545, 3.571, 8.617], [0.816, 2.7, 11.988], [-0.01, 4.663, 9.662], [8.04, 2.405, 14.112], [7.341, 2.471, 12.699], [4.433, 6.752, 5.03], [5.133, 9.379, 5.526], [8.812, 9.374, 10.3], [4.845, 5.486, 9.283], [10.296, 5.91, 10.669], [7.234, 7.975, 11.834], [8.955, 9.348, 6.666], [4.911, 0.897, 11.82], [5.259, 4.156, 5.086], [1.231, 7.099, 13.077], [7.602, 8.241, 10.328], [1.699, 0.377, 11.314], [5.05, 0.855, 10.182], [8.913, 5.422, 11.432], [8.358, 6.497, 7.92], [2.598, 9.56, 11.466], [8.434, 2.724, 11.477], [6.478, 1.09, 12.35], [4.256, 7.725, 7.467], [8.292, 6.947, 9.514], [0.942, 6.024, 11.821], [6.817, 6.023, 7.844], [6.303, 8.927, 15.157], [10.335, 7.574, 13.645], [6.642, 3.986, 12.335], [6.063, 0.096, 9.171], [9.848, 2.943, 7.642], [9.446, 10.3, 7.88], [4.119, 9.905, 12.009], [4.066, 5.213, 5.464], [0.875, 1.703, 10.788], [5.896, 3.523, 7.496], [5.955, 1.586, 5.571], [10.474, 4.151, 5.353], [6.244, 3.152, 5.95], [1.408, 8.662, 7.703], [2.59, 8.597, 5.463], [10.284, 9.016, 5.741], [8.441, 7.936, 7.24], [7.836, 4.222, 11.182], [10.006, 1.056, 10.194], [6.064, 0.06, 6.184], [7.864, 3.404, 5.764], [1.165, 8.214, 6.17], [2.559, 4.74, 5.016], [1.379, 4.453, 7.519], [7.494, 0.878, 9.222], [4.042, 1.965, 12.576], [1.242, 4.994, 5.968], [0.971, 6.608, 5.999], [2.485, 6.527, 9.013], [6.941, -0.236, 15.802], [8.958, 0.203, 9.363], [6.383, 9.015, 9.502], [7.144, 4.25, 9.717], [9.262, 3.897, 6.428], [3.867, 6.323, 8.257], [2.538, 8.864, 10.008], [5.434, 0.229, 7.684], [4.122, 8.143, 5.869], [0.228, 7.303, 9.813], [6.134, 4.733, 8.557], [9.126, 5.378, 7.07], [7.634, 10.082, 6.027], [3.843, 5.244, 7.063], [7.198, 2.838, 15.981], [6.202, 7.14, 21.8], [6.2, 9.863, 21.607], [1.215, 3.48, 17.529], [9.701, 7.139, 21.799], [7.953, 4.653, 23.562], [2.05, 8.802, 16.55], [0.912, -0.451, 15.501], [9.704, 9.863, 21.607], [0.95, 2.213, 23.612], [9.701, 3.36, 23.188], [9.799, 5.31, 19.294], [9.494, 1.649, 18.925], [4.45, 4.654, 23.562], [9.699, 1.889, 21.799], [5.028, 8.538, 16.867], [4.45, 7.462, 23.614], [7.951, 2.212, 23.617], [9.702, 8.888, 19.548], [2.549, 2.024, 18.297], [6.476, 7.163, 17.223], [9.702, 8.61, 23.19], [0.952, 7.462, 23.613], [0.952, 9.904, 23.564], [9.583, -0.362, 18.041], [2.693, 6.8, 19.203], [1.005, 6.076, 20.018], [9.748, 7.265, 18.539], [7.996, 5.858, 20.006], [7.958, 0.773, 19.979], [1.746, 8.72, 18.824], [0.95, 4.654, 23.562], [2.702, 3.36, 23.188], [2.747, 5.768, 15.959], [7.709, 8.559, 19.682], [6.507, -0.418, 17.394], [7.951, 9.902, 23.564], [7.491, 4.796, 15.684], [6.116, 4.999, 18.354], [9.703, 4.613, 21.604], [4.552, 0.661, 19.929], [2.702, 9.862, 21.607], [6.202, 4.614, 21.606], [6.202, 1.889, 21.801], [8.04, 2.237, 17.652], [6.202, 3.36, 23.189], [7.951, 6.025, 22.088], [10.495, 3.312, 19.32], [3.496, -0.403, 17.458], [5.121, 8.514, 19.032], [2.702, 1.888, 21.799], [5.323, 3.346, 16.415], [4.451, 2.213, 23.615], [4.451, 0.773, 22.09], [6.335, 6.753, 19.247], [7.952, 7.461, 23.616], [2.7, 4.613, 21.605], [2.701, 8.609, 23.189], [0.737, 0.567, 19.913], [2.117, 3.861, 15.709], [0.95, 6.024, 22.088], [6.202, 8.61, 23.19], [0.95, 0.774, 22.089], [2.701, 7.14, 21.797], [4.451, 9.904, 23.565], [1.228, 7.062, 16.16], [4.423, 6.173, 19.991], [2.661, 0.216, 19.211], [10.56, 1.872, 17.03], [7.95, 0.774, 22.09], [4.451, 6.025, 22.088], [6.336, -0.445, 19.476], [4.663, 5.949, 15.375], [3.488, 7.258, 17.392], [1.997, 8.461, 12.486], [5.914, 5.249, 16.541], [3.607, 8.734, 15.316], [9.353, 9.77, 12.952], [3.624, 1.568, 15.554], [5.053, 7.597, 13.362], [2.375, 6.265, 13.868], [4.575, 3.432, 19.413], [6.179, 1.083, 15.345], [10.206, 4.862, 17.389], [2.763, 4.078, 12.4], [2.542, 5.058, 18.048], [8.528, -0.228, 15.433], [9.116, 6.744, 15.954], [10.023, 0.287, 16.356]]}, "run_times": ["melt and quench of 2 cells with the learned potential PET-MAD, 64 runs (161 atoms): 2,061 to 5,702 s each on 4 vCPUs (AMD EPYC, Intel Xeon).", "r²SCAN relaxation, 128 runs (161 atoms): 118 to 1,322 s each on 16 vCPUs (AMD EPYC, Intel Xeon).", "HSE06 single point, 4 runs (161 atoms): 533 to 965 s each on 16 vCPUs (AMD EPYC, Intel Xeon)."]}